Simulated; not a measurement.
{"material": "β-Al₁.₅In₀.₂₅Ga₀.₂₅O₃/β-Al₁.₂₅Ga₀.₇₅O₃ on β-Al₁.₂₅Ga₀.₇₅O₃(001)", "family": "junctions of β-Ga₂O₃'s alloys", "design": {"substrate": "beta-Al1.25Ga0.75O3", "face": "001", "first": "beta-Al1.5In0.25Ga0.25O3", "second": "beta-Al1.25Ga0.75O3"}, "junction": "β-Al₁.₅In₀.₂₅Ga₀.₂₅O₃/β-Al₁.₂₅Ga₀.₇₅O₃ on β-Al₁.₂₅Ga₀.₇₅O₃(001)", "structure": "β-gallia", "substrate": "β-Al₁.₂₅Ga₀.₇₅O₃", "face": "(001)", "method": {"program": "dft", "version": "0.2.0 for most permittivities and relaxations of superlattices", "settings": "PAW at 520 eV. Each layer is relaxed in r²SCAN as a strained bulk crystal. Its band edges are those of a dielectric-dependent hybrid, which is PBE0 with its share of exact exchange set once to the inverse of the layer's electronic permittivity in r²SCAN. r²SCAN adds the shifts from a finer k-mesh and from spin–orbit coupling. The potentials at the atoms of an r²SCAN superlattice line up the two layers, whose middles are held while the interfaces relax, and the barriers are the mean of its two interfaces'."}, "check_against_measurements": {"summary": "The barrier for electrons was compared with 10 measured junctions of β-(Al,Ga)₂O₃ on β-Ga₂O₃ (Bhuiyan et al., 2020, 2021 and 2023; Wakabayashi et al., 2018), each a valence offset from photoemission plus measured gaps, with up to 52% Al, which was rounded to eighths. Its mean error was 0.07 eV in a value and 0.12 eV in a change between two junctions, but nine of the ten come from one laboratory and are uncertain by 0.15 to 0.2 eV, and four are on (100), which isn't offered here since its calculated value depends by up to 0.2 eV on where the alloy's cell is cut. The barrier for holes, on which the type of alignment rests, failed its check, and the face's effect, alloys with In or more Al, other substrates and the gaps are unchecked.", "properties": {"barrier for electrons": {"bar": "met", "least_change_taken_as_resolved": "0.2 eV"}}, "failed": {"barrier for holes": "an error in a change of 0.133 eV, against a bar of 0.06 and 0.125 for predicting no change"}}, "warnings": "An alloy is one small ordered cell, the interfaces are undoped, and the atoms don't vibrate. Whether a layer could be grown, or would relax its strain, separate or take another structure, is untested.", "definitions": "The barrier for electrons is the second layer's conduction edge less the first's, and that for holes is the first's valence edge less the second's. Of the four methods, the last is the result, and the only one that the check against measurements speaks of. The substrate only sets the lattice in the plane. Strain is positive under tension, against a lattice that in an alloy is interpolated linearly between calculated ones.", "barriers_from_the_first_layer_into_the_second_eV": {"r²SCAN": {"electrons": 0.283, "holes": -0.01}, "HSE06": {"electrons": 0.322, "holes": 0.002}, "dielectric-dependent hybrid": {"electrons": 0.32, "holes": -0.018}, "that hybrid with spin–orbit coupling": {"electrons": 0.32, "holes": -0.018}}, "calculated_alignment": "between straddling and staggered, as one barrier is under 0.1 eV", "layers": [{"material": "β-Al₁.₅In₀.₂₅Ga₀.₂₅O₃", "is_an_ordered_model_of_an_alloy": true, "strains_along_the_cell_vectors_in_the_plane_percent": [-1.04, -1.04], "principal_strains_in_the_plane_percent": [-1.04, -1.04], "strain_along_the_growth_percent": 0.9, "mean_bonds_A": {"In–O": 2.121, "Al–O": 1.938, "Al–O in tetrahedra": 1.774, "Ga–O in tetrahedra": 1.819}, "electronic_permittivity_r2scan": 3.21, "share_of_exact_exchange": 0.312, "orbitals_of_the_edges_r2scan": {"valence": {"O 2p": 0.978, "Al 3p": 0.013}, "conduction": {"O 2s": 0.276, "O 2p": 0.123, "In 5s": 0.227, "Al 3s": 0.189, "Al 3p": 0.02, "Ga 4s": 0.153, "Ga 4p": 0.007}}, "gap_eV": {"r²SCAN": 3.929, "HSE06": 5.019, "dielectric-dependent hybrid": 6.399, "that hybrid with spin–orbit coupling": 6.4}, "structure_before_relaxing_A": {"symbols": ["O", "O", "O", "O", "O", "O", "O", "O", "O", "O", "O", "O", "In", "Al", "Al", "Al", "Al", "Al", "Al", "Ga"], "cell": [[11.975, 0.0, 0.0], [0.0, 2.958, 0.0], [-1.343761, 0.0, 5.595877]], "positions": [[1.828061, 0.0, 0.615547], [7.815561, 1.479, 0.615547], [5.594253, 0.0, 1.438141], [11.581753, 1.479, 1.438141], [9.316101, 0.0, 2.445398], [3.328601, 1.479, 2.445398], [1.315137, 0.0, 3.150479], [7.302637, 1.479, 3.150479], [5.036985, 0.0, 4.157737], [-0.950515, 1.479, 4.157737], [8.803178, 0.0, 4.980331], [2.815678, 1.479, 4.980331], [7.481559, 0.0, 1.757106], [1.494059, 1.479, 1.757106], [3.14968, 0.0, 3.838772], [9.13718, 1.479, 3.838772], [10.621779, 0.0, 1.147155], [4.634279, 1.479, 1.147155], [0.00946, 0.0, 4.448723], [5.99696, 1.479, 4.448723]]}, "structure_after_relaxing_A": {"symbols": ["O", "O", "O", "O", "O", "O", "O", "O", "O", "O", "O", "O", "In", "Al", "Al", "Al", "Al", "Al", "Al", "Ga"], "cell": [[11.975, 0.0, 0.0], [0.0, 2.958, 0.0], [-1.311598, 0.0, 5.61123]], "positions": [[1.803913, -0.0, 0.630872], [7.92277, 1.479, 0.472902], [5.358006, -0.0, 1.297976], [11.622117, 1.479, 1.468407], [9.517558, 0.0, 2.564718], [3.259671, 1.479, 2.398124], [1.299624, -0.0, 3.15861], [7.424497, 1.479, 3.351045], [4.936496, -0.0, 4.054001], [-0.813456, 1.479, 4.244322], [9.039327, 0.0, 5.081975], [2.796015, 1.479, 4.906126], [7.438386, 0.0, 1.815605], [1.453459, 1.479, 1.781515], [3.097803, -0.0, 3.758143], [9.320928, 1.479, 3.952323], [10.703064, 0.0, 1.205464], [4.433891, 1.479, 1.031826], [0.08999, 0.0, 4.509378], [5.929959, 1.479, 4.428963]]}}, {"material": "β-Al₁.₂₅Ga₀.₇₅O₃", "is_an_ordered_model_of_an_alloy": true, "strains_along_the_cell_vectors_in_the_plane_percent": [0.0, 0.0], "principal_strains_in_the_plane_percent": [0.0, 0.0], "strain_along_the_growth_percent": -0.11, "mean_bonds_A": {"Al–O": 1.93, "Al–O in tetrahedra": 1.783, "Ga–O in tetrahedra": 1.836}, "electronic_permittivity_r2scan": 3.25, "share_of_exact_exchange": 0.308, "orbitals_of_the_edges_r2scan": {"valence": {"O 2p": 0.981, "Al 3p": 0.006, "Ga 4p": 0.006}, "conduction": {"O 2s": 0.308, "O 2p": 0.065, "Al 3s": 0.233, "Al 3p": 0.005, "Ga 4s": 0.38, "Ga 4p": 0.009}}, "gap_eV": {"r²SCAN": 4.203, "HSE06": 5.343, "dielectric-dependent hybrid": 6.701, "that hybrid with spin–orbit coupling": 6.701}, "structure_before_relaxing_A": {"symbols": ["O", "O", "O", "O", "O", "O", "O", "O", "O", "O", "O", "O", "Al", "Al", "Al", "Al", "Al", "Ga", "Ga", "Ga"], "cell": [[11.975, 0.0, 0.0], [0.0, 2.958, 0.0], [-1.372585, 0.0, 5.521966]], "positions": [[1.824891, 0.0, 0.607416], [7.812391, 1.479, 0.607416], [5.586846, 0.0, 1.419145], [11.574346, 1.479, 1.419145], [9.303506, 0.0, 2.413099], [3.316006, 1.479, 2.413099], [1.29891, 0.0, 3.108867], [7.28641, 1.479, 3.108867], [5.01557, 0.0, 4.102821], [-0.97193, 1.479, 4.102821], [8.777525, 0.0, 4.91455], [2.790025, 1.479, 4.91455], [7.472508, 0.0, 1.733897], [1.485008, 1.479, 1.733897], [3.129907, 0.0, 3.788069], [9.117407, 1.479, 3.788069], [10.61587, 0.0, 1.132003], [4.62837, 1.479, 1.132003], [-0.013455, 0.0, 4.389963], [5.974045, 1.479, 4.389963]]}, "structure_after_relaxing_A": {"symbols": ["O", "O", "O", "O", "O", "O", "O", "O", "O", "O", "O", "O", "Al", "Al", "Al", "Al", "Al", "Ga", "Ga", "Ga"], "cell": [[11.975, 0.0, 0.0], [0.0, 2.958, 0.0], [-1.40248, 0.0, 5.516134]], "positions": [[1.77551, 0.0, 0.654112], [7.805622, 1.479, 0.640788], [5.653427, 0.0, 1.434917], [11.550552, 1.479, 1.408937], [9.306945, -0.0, 2.388745], [3.261224, 1.479, 2.412826], [1.291428, -0.0, 3.087577], [7.324109, 1.479, 3.107372], [4.928849, -0.0, 4.078783], [-1.04264, 1.479, 4.078169], [8.811612, 0.0, 4.920395], [2.761918, 1.479, 4.868961], [7.490085, 0.0, 1.754527], [1.427447, 1.479, 1.753125], [3.104338, -0.0, 3.74991], [9.116916, 1.479, 3.78177], [10.609317, -0.0, 1.13047], [4.616356, 1.479, 1.125934], [-0.029895, 0.0, 4.397177], [5.962082, 1.479, 4.386839]]}}], "superlattice": {"thicknesses_A": {"β-Al₁.₂₅Ga₀.₇₅O₃": 13.8, "β-Al₁.₅In₀.₂₅Ga₀.₂₅O₃": 14.0}, "atoms_held": [1, 4, 7, 10, 13, 16, 19, 21, 23, 25, 26, 28, 31, 34, 37, 39, 41, 44, 46, 48, 51, 53, 54, 56, 58, 60, 63, 66, 69, 72, 75, 78, 80, 82, 85, 88, 91, 93, 95, 98], "structure_before_relaxing_A": {"symbols": ["O", "O", "O", "O", "O", "O", "O", "O", "O", "O", "O", "O", "O", "O", "O", "O", "O", "O", "O", "O", "O", "O", "O", "O", "O", "O", "O", "O", "O", "O", "Al", "Al", "Al", "Al", "Al", "Al", "Al", "Al", "Al", "Al", "Al", "Al", "Al", "Ga", "Ga", "Ga", "Ga", "Ga", "Ga", "Ga", "O", "O", "O", "O", "O", "O", "O", "O", "O", "O", "O", "O", "O", "O", "O", "O", "O", "O", "O", "O", "O", "O", "O", "O", "O", "O", "O", "O", "O", "O", "In", "In", "Al", "Al", "Al", "Al", "Al", "Al", "Al", "Al", "Al", "Al", "Al", "Al", "Al", "Al", "Al", "Ga", "Ga", "Ga"], "cell": [[11.975, 0.0, 0.0], [0.0, 2.958, 0.0], [5.189805, 0.0, 27.81841]], "positions": [[1.77551, 0.0, 0.654112], [12.34803, 0.0, 6.170246], [10.94555, 0.0, 11.68638], [7.805622, 1.479, 0.640788], [6.403142, 1.479, 6.156922], [5.000662, 1.479, 11.673056], [5.653427, 0.0, 1.434917], [4.250947, 0.0, 6.951051], [2.848467, 0.0, 12.467185], [11.550552, 1.479, 1.408937], [10.148072, 1.479, 6.925071], [8.745592, 1.479, 12.441205], [9.306945, 0.0, 2.388745], [7.904465, 0.0, 7.904879], [6.501985, 0.0, 13.421013], [3.261224, 1.479, 2.412826], [1.858744, 1.479, 7.92896], [12.431264, 1.479, 13.445094], [1.291428, 0.0, 3.087577], [11.863948, 0.0, 8.603711], [7.324109, 1.479, 3.107372], [5.921629, 1.479, 8.623506], [4.928849, 0.0, 4.078783], [3.526369, 0.0, 9.594917], [10.93236, 1.479, 4.078169], [9.52988, 1.479, 9.594303], [8.811612, 0.0, 4.920395], [7.409132, 0.0, 10.436529], [2.761918, 1.479, 4.868961], [13.334438, 1.479, 10.385095], [7.490085, 0.0, 1.754527], [6.087605, 0.0, 7.270661], [4.685125, 0.0, 12.786795], [1.427447, 1.479, 1.753125], [11.999967, 1.479, 7.269259], [10.597487, 1.479, 12.785393], [3.104338, 0.0, 3.74991], [13.676858, 0.0, 9.266044], [9.116916, 1.479, 3.78177], [7.714436, 1.479, 9.297904], [10.609317, 0.0, 1.13047], [9.206837, 0.0, 6.646604], [7.804357, 0.0, 12.162738], [4.616356, 1.479, 1.125934], [3.213876, 1.479, 6.642068], [13.786396, 1.479, 12.158202], [11.945105, 0.0, 4.397177], [10.542625, 0.0, 9.913311], [5.962082, 1.479, 4.386839], [4.559602, 1.479, 9.902973], [9.616914, 0.0, 17.226822], [8.305316, 0.0, 22.838052], [3.760771, 1.479, 17.068852], [14.424173, 1.479, 22.680082], [13.171007, 0.0, 17.893926], [11.859409, 0.0, 23.505156], [7.460118, 1.479, 18.064357], [6.14852, 1.479, 23.675587], [5.355559, 0.0, 19.160668], [16.018961, 0.0, 24.771898], [11.072672, 1.479, 18.994074], [9.761074, 1.479, 24.605304], [10.424223, 0.0, 14.14333], [9.112625, 0.0, 19.75456], [7.801027, 0.0, 25.36579], [4.574096, 1.479, 14.335765], [15.237498, 1.479, 19.946995], [13.9259, 1.479, 25.558225], [14.061095, 0.0, 15.038721], [12.749497, 0.0, 20.649951], [11.437899, 0.0, 26.261181], [8.311143, 1.479, 15.229042], [6.999545, 1.479, 20.840272], [5.687947, 1.479, 26.451502], [6.188926, 0.0, 16.066695], [4.877328, 0.0, 21.677925], [15.54073, 0.0, 27.289155], [11.920614, 1.479, 15.890846], [10.609016, 1.479, 21.502076], [9.297418, 1.479, 27.113306], [15.251387, 0.0, 18.411555], [13.939789, 0.0, 24.022785], [9.26646, 1.479, 18.377465], [7.954862, 1.479, 23.988695], [12.222402, 0.0, 14.742863], [10.910804, 0.0, 20.354093], [9.599206, 0.0, 25.965323], [6.470527, 1.479, 14.937043], [5.158929, 1.479, 20.548273], [15.822331, 1.479, 26.159503], [6.541065, 0.0, 17.801414], [5.229467, 0.0, 23.412644], [12.246892, 1.479, 17.627776], [10.935294, 1.479, 23.239006], [9.214589, 0.0, 15.494098], [7.902991, 0.0, 21.105328], [6.591393, 0.0, 26.716558], [3.079558, 1.479, 15.413683], [13.74296, 1.479, 21.024913], [12.431362, 1.479, 26.636143]]}, "structure_after_relaxing_A": {"symbols": ["O", "O", "O", "O", "O", "O", "O", "O", "O", "O", "O", "O", "O", "O", "O", "O", "O", "O", "O", "O", "O", "O", "O", "O", "O", "O", "O", "O", "O", "O", "Al", "Al", "Al", "Al", "Al", "Al", "Al", "Al", "Al", "Al", "Al", "Al", "Al", "Ga", "Ga", "Ga", "Ga", "Ga", "Ga", "Ga", "O", "O", "O", "O", "O", "O", "O", "O", "O", "O", "O", "O", "O", "O", "O", "O", "O", "O", "O", "O", "O", "O", "O", "O", "O", "O", "O", "O", "O", "O", "In", "In", "Al", "Al", "Al", "Al", "Al", "Al", "Al", "Al", "Al", "Al", "Al", "Al", "Al", "Al", "Al", "Ga", "Ga", "Ga"], "cell": [[11.975, 0.0, 0.0], [0.0, 2.958, 0.0], [5.189805, 0.0, 27.81841]], "positions": [[1.766041, 0.0, 0.589757], [12.34803, 0.0, 6.170246], [10.932324, 0.0, 11.713342], [7.779689, 1.479, 0.661363], [6.403142, 1.479, 6.156922], [5.03517, 1.479, 11.685877], [5.64183, 0.0, 1.395085], [4.250947, 0.0, 6.951051], [2.873396, 0.0, 12.489774], [11.565317, 1.479, 1.44957], [10.148072, 1.479, 6.925071], [8.749202, 1.479, 12.450368], [9.302529, 0.0, 2.39278], [7.904465, 0.0, 7.904879], [6.55921, 0.0, 13.471328], [3.260697, 1.479, 2.387451], [1.858744, 1.479, 7.92896], [12.424503, 1.479, 13.45902], [1.297973, 0.0, 3.078048], [11.863948, 0.0, 8.603711], [7.319565, 1.479, 3.110742], [5.921629, 1.479, 8.623506], [4.930304, 0.0, 4.063192], [3.526369, 0.0, 9.594917], [10.9291, 1.479, 4.086856], [9.52988, 1.479, 9.594303], [8.811612, 0.0, 4.920395], [7.413311, 0.0, 10.441846], [2.761918, 1.479, 4.868961], [13.34249, 1.479, 10.39676], [7.477951, 0.0, 1.774433], [6.087605, 0.0, 7.270661], [4.734511, 0.0, 12.81598], [1.44105, 1.479, 1.716864], [11.999967, 1.479, 7.269259], [10.585945, 1.479, 12.824907], [3.098146, 0.0, 3.742579], [13.676858, 0.0, 9.266044], [9.118715, 1.479, 3.787713], [7.714436, 1.479, 9.297904], [10.637078, 0.0, 1.166197], [9.206837, 0.0, 6.646604], [7.819645, 0.0, 12.169891], [4.597461, 1.479, 1.083726], [3.213876, 1.479, 6.642068], [13.794479, 1.479, 12.175337], [11.945105, 0.0, 4.397177], [10.54382, 0.0, 9.932597], [5.962082, 1.479, 4.386839], [4.563449, 1.479, 9.916715], [9.5892, 0.0, 17.219399], [8.305316, 0.0, 22.838052], [3.787031, 1.479, 17.052187], [14.424173, 1.479, 22.680082], [13.171007, 0.0, 17.893926], [11.853646, 0.0, 23.50339], [7.460118, 1.479, 18.064357], [6.151732, 1.479, 23.683553], [5.355559, 0.0, 19.160668], [16.004407, 0.0, 24.757092], [11.072672, 1.479, 18.994074], [9.774485, 1.479, 24.614146], [10.42895, 0.0, 14.180589], [9.112625, 0.0, 19.75456], [7.820548, 0.0, 25.373619], [4.584469, 1.479, 14.157271], [15.237498, 1.479, 19.946995], [13.912826, 1.479, 25.585395], [14.087013, 0.0, 15.107637], [12.749497, 0.0, 20.649951], [11.487347, 0.0, 26.293954], [8.267534, 1.479, 15.188812], [6.999545, 1.479, 20.840272], [5.665589, 1.479, 26.424961], [6.157127, 0.0, 16.031213], [4.877328, 0.0, 21.677925], [15.496802, 0.0, 27.257198], [11.908671, 1.479, 15.92353], [10.609016, 1.479, 21.502076], [9.355321, 1.479, 27.114932], [15.251387, 0.0, 18.411555], [13.917833, 0.0, 24.032855], [9.26646, 1.479, 18.377465], [7.963056, 1.479, 23.992675], [12.250819, 0.0, 14.804673], [10.910804, 0.0, 20.354093], [9.643829, 0.0, 25.970832], [6.414073, 1.479, 14.884602], [5.158929, 1.479, 20.548273], [15.802642, 1.479, 26.130887], [6.530179, 0.0, 17.781664], [5.229467, 0.0, 23.412644], [12.258545, 1.479, 17.642556], [10.935294, 1.479, 23.239006], [9.177612, 0.0, 15.491604], [7.902991, 0.0, 21.105328], [6.575093, 0.0, 26.683468], [3.160309, 1.479, 15.353487], [13.74296, 1.479, 21.024913], [12.465374, 1.479, 26.744695]]}}, "run_times": ["r²SCAN relaxation of a strained layer in the DFT code, 2 runs (20 atoms): 23 to 27 s each on 16 vCPUs (AMD EPYC).", "r²SCAN bands and permittivity of a strained layer in the DFT code, 2 runs (20 atoms): 84 to 89 s each on 16 vCPUs (AMD EPYC).", "r²SCAN, HSE06, dielectric-dependent hybrid and spin–orbit levels of a strained layer in the DFT code, 2 runs (20 atoms): 55 to 60 s each on 16 vCPUs (AMD EPYC, Intel Xeon).", "r²SCAN relaxation of the superlattice (100 atoms): 78 s on 16 vCPUs (AMD EPYC)."]}